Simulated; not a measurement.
{"formula": "Y3ZrRh4", "space_group": "P4/mmm", "property": "phonon-limited electrical resistivity", "method": {"name": "Harmonic phonons and their coupling to the electrons by linear response in r²SCAN, without spin–orbit coupling, and then the Boltzmann equation, whose result our own script scales to the converged plasma energy", "program": "dft", "known_error": "In our tests it gave 0.35 to 1.6 times the measured resistivities of 37 compounds, and typically 0.85 times."}, "notes": ["The mesh of phonons stands for a supercell 13 Å wide. The electrons' smearing of 0.4 eV, with which the phonons were calculated, can hide a weak charge-density wave. For the sums over the Fermi surface, the phonons and their coupling were interpolated onto a much denser mesh.", "The resistivity that is given without an axis is the inverse of the conductivity's mean over directions, the mean free path is a mean too, and the plasma energy a root mean square.", "In our tests on 20 superconductors, λ in r²SCAN was typically 1.5 times the value inferred from experiment."], "caution": "Some of these results are doubtful; see the notes after them.", "structure": {"cell": {"a": 3.353, "c": 13.815}, "sites": [["Y", "1a", 0, 0, 0], ["Y", "2g", 0, 0, 0.2524], ["Zr", "1b", 0, 0, 0.5], ["Rh", "2h", 0.5, 0.5, 0.1281], ["Rh", "2h", 0.5, 0.5, 0.3904]], "relaxed_in": "r²SCAN", "starting_structure": "a calculated one from the Alexandria database"}, "values": {"resistivity_300K_microohm_cm": 15, "resistivity_by_axis_300K_microohm_cm": {"a": 17, "c": 13}, "resistivity_rise_300K_percent_per_K": 0.35, "resistivity_77K_microohm_cm": 3.0, "resistivity_of_8nm_wire_along_best_of_three_axes_300K_microohm_cm": 20, "current_weighted_mean_free_path_300K_nm": 12, "drude_lifetime_300K_fs": 19, "electronic_thermal_conductivity_by_wiedemann_franz_300K_W_per_m_K": 48, "plasma_energy_eV": 4.1, "plasma_energy_by_axis_eV": {"a": 3.6, "c": 5.0}, "root_mean_square_fermi_speed_1e6_m_per_s": 0.51, "states_of_both_spins_at_fermi_level_per_eV_per_atom": 0.48, "electron_phonon_coupling_lambda": 0.22, "transport_electron_phonon_coupling": 0.24, "phonon_energy_below_which_half_of_the_transport_coupling_lies_meV": 11, "phonon_energy_below_which_half_of_the_resistivity_at_77K_lies_meV": 10}, "ground_state": {"method": "r²SCAN", "program": "dft", "energy_above_hull_meV_per_atom": 8, "magnetic_order": "none"}, "notes_on_the_results": {"notes": ["The density of states is averaged over much less than 0.1 eV, and a mean over that range differs from it.", "In μΩ cm, the resistivity is 1207 times the transport coupling, λ_tr, over the square of the plasma energy in eV, times 0.98 for how fully 300 K excites the phonons, and times 0.89 for the rest: the current favours the states that scatter least, and the bands change within kT of the Fermi level. The rise with temperature and the value at 77 K are by Ziman's formula, which at 77 K lay 10 to 80% above the full Boltzmann equation in our tests.", "The wire is a square one along c, the best of three directions at right angles, whose walls scatter every electron diffusely. Wires in other directions may differ: in our two tests on cubic metals, they gave up to 7% more in NiAl, and about twice as much in ReO₃.", "The mean free path isn't scaled to the converged plasma energy, and its convergence with the mesh for the Fermi surface wasn't checked. With an eighth of the points on the mesh for the Fermi surface, the resistivity comes out 13% higher, and changes by up to 21% along single directions, and the wire's differs by 15%. That is usually mostly the coarser mesh's own error, and no error bar. The full mesh's density of states is within 3% of the converged one. The phonons' own mesh wasn't refined. At q = (0, 0, 0.5), q = (0.5, 0, 0.5) and q = (0.5, 0.5, 0.5) in the reciprocal axes of the cell that is given, where a distortion would double the primitive cell, the phonons are merely interpolated, so an instability there could be missed."]}, "run_times": {"this_property": ["r²SCAN single point, 2 runs (8 atoms): 10 s (64 k-points) and 29 s (576 k-points) on 4 vCPUs (Intel Xeon).", "r²SCAN relaxation (8 atoms, 256 k-points, 3 steps): 24 s on 4 vCPUs (Intel Xeon).", "r²SCAN DFPT electron–phonon coupling with its ground state, Boltzmann resistivity and Eliashberg equations (8 atoms, 128 k-points, 16-point q-mesh, 3,456-point fine k- and q-mesh): 9.8 min on 60 vCPUs (Intel Xeon).", "Together these used 9.9 vCPU-hours."]}}